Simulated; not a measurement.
{"formula": "Y2NiRu", "space_group": "P4/mmm", "property": "surface energy and work function", "of": {"face": "(1 0 0)", "termination": "half a plane of NiRu, with 2 Y at 1.70 Å beneath it as cut"}, "method": {"name": "r²SCAN on a slab", "program": "dft", "known_error": "In our r²SCAN tests, work functions were 0.2 eV too low on average and up to 0.7 (37 faces of 16 crystals), and five elements' mean surface energies within 21% of measurement; compounds' are untested."}, "notes": ["The slab has no spin, so any moment that Ni would take up at the face is left out.", "The surface stress is rough: in our test on one face of a metal, it went from 0.8 to 1.9 N/m with the mesh and the thickness.", "The cut leaves half of one plane on each side, and a face that ends in a whole plane can have very different values.", "The cut breaks 17.6 Y–Ni (2.93 Å), 17.6 Y–Ru (2.92 Å), 8.8 Ru–Ru (3.40 Å) and 8.8 Y–Y (3.40 Å) bonds per nm², for the two new faces together.", "The slab is bare and stoichiometric. A learned potential (PET-OMat) chose its cut and starting positions, from which r²SCAN relaxed it. A reconstruction may have been missed, and no other thickness was tried."], "structure": {"cell": {"a": 3.399, "c": 6.701}, "sites": [["Y", "2g", 0, 0, 0.2513], ["Ni", "1c", 0.5, 0.5, 0], ["Ru", "1d", 0.5, 0.5, 0.5]], "relaxed_in": "r²SCAN", "starting_structure": "a calculated one from the Open Quantum Materials Database", "slab": {"atoms": 40, "thickness_A": 17.0, "surface_cell": {"a": 6.7, "b": 6.8, "gamma": 90.0}}}, "values": {"surface_energy_J_per_m2": 1.83, "work_function_eV": 3.87, "tensile_surface_stress_averaged_over_directions_N_per_m": -0.3, "outer_atoms_move_out_from_slab_middle_A": {"Ni": -0.44, "Ru": -0.42}}, "ground_state": {"method": "r²SCAN", "program": "dft", "energy_above_hull_meV_per_atom": 0, "magnetic_order": "none"}, "notes_on_the_results": {"notes": ["Another cut of this face gives 2.05 J/m², as the mean of its two sides.", "Another cut of this face gives 1.88 J/m²."]}, "run_times": {"this_property": ["The learned potential PET-OMat, first guess at the structure, which DFT may not use (4 atoms): 9 s on 4 vCPUs (AMD EPYC).", "The learned potential PET-OMat, screening and relaxations of candidate slabs, 3 runs (at most 112 atoms): from 30 s (1 face) to 2.4 min (14 faces) on 16 vCPUs (AMD EPYC), summing to 3.5 min.", "r²SCAN relaxation in a fixed cell, 5 runs (cell with vacuum): from 27 s (16 atoms, 66 k-points, 4 steps) to 58 s (40 atoms, 36 k-points, 5 steps) on 16 vCPUs, summing to 3.4 min.", "r²SCAN relaxation in a fixed cell (8 atoms, 121 k-points, cell with vacuum, 4 steps): 16 s on 4 vCPUs (AMD EPYC).", "r²SCAN single point, 8 runs: from 7 s (8 atoms, 1,440 k-points) to 47 s (40 atoms, 72 k-points, cell with vacuum) on 16 vCPUs, summing to 3.4 min.", "r²SCAN single point, 4 runs: from 10 s (4 atoms, 2,560 k-points) to 23 s (4 atoms, 2,688 k-points) on 4 vCPUs (AMD EPYC), summing to 67 s.", "Together these used 2.9 vCPU-hours.", "These runs were for 6 cuts of its faces together."]}}